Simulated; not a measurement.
{"formula": "C3H3CsN2O3S", "space_group": "P2_1/c", "property": "infrared spectrum", "method": {"name": "r²SCAN+rVV10, from the harmonic vibrations at Γ and the Born charges, with the response to a field in r²SCAN", "program": "dft", "known_error": "In our tests of r²SCAN on 200 measured infrared and Raman lines of 41 crystals, half of the frequencies were within 1.6% and nine in ten within 7%, soft ones worst, but no intensity was compared with a measurement."}, "notes": ["By symmetry, the optical modes are 39Ag + 39Bg, seen in Raman spectra alone; and 38Au + 37Bu, seen in infrared spectra alone.", "Only a few kinds of bond are examined in naming a mode's motion, so it may also stretch others.", "The lines are at their harmonic, transverse frequencies. Stability away from Γ wasn't calculated. Intensities are areas, averaged over directions and for a mole of the formula as it's written. A relative one has the largest as 100, and is null where symmetry forbids the line. Brackets give the direction of the field that is absorbed. Only the main shares of the kinetic energy are given.", "Harmonic stretches of bonds to H lie several per cent above the real ones.", "The remaining notes are on the crystal's structure and ground state.", "The gap in r²SCAN+rVV10 is typically 20 to 30% too narrow, by our tests."], "structure": {"cell": {"a": 8.794, "b": 7.986, "c": 9.612, "beta": 91.48}, "sites": [["Cs", "4e", 0.0913, 0.1723, 0.1931], ["C", "4e", 0.4035, 0.7412, 0.5744], ["C", "4e", 0.445, 0.6133, 0.665], ["C", "4e", 0.4602, 0.2118, 0.4887], ["O", "4e", 0.1158, 0.6832, 0.5718], ["O", "4e", 0.2024, 0.5453, 0.1549], ["O", "4e", 0.2121, 0.6111, 0.9081], ["N", "4e", 0.3438, 0.1963, 0.9412], ["N", "4e", 0.4052, 0.0903, 0.849], ["H", "4e", 0.3354, 0.0122, 0.7918], ["H", "4e", 0.3798, 0.5446, 0.7393], ["H", "4e", 0.4417, 0.1165, 0.5657], ["S", "4e", 0.22, 0.6774, 0.0492]], "relaxed_in": "r²SCAN+rVV10", "starting_structure": "a measured one from the Crystallography Open Database"}, "values": {"infrared_active_lines": 75, "strongest_line_cm-1": 3312, "its_intensity_km_per_mol": 1072, "total_intensity_km_per_mol": 4852, "highest_polar_longitudinal_frequency_cm-1": 3331, "lines": [{"frequency_cm-1": 40, "symmetry": "Ag", "relative_intensity": null, "raman_active": true, "kinetic_energy": "Cs 49%, O 23%"}, {"frequency_cm-1": 46, "symmetry": "Ag", "relative_intensity": null, "raman_active": true, "kinetic_energy": "Cs 82%"}, {"frequency_cm-1": 48, "symmetry": "Bg", "relative_intensity": null, "raman_active": true, "kinetic_energy": "Cs 49%, O 17%"}, {"frequency_cm-1": 48, "symmetry": "Au (∥ b)", "relative_intensity": 0, "raman_active": false, "kinetic_energy": "Cs 65%, O 16%"}, {"frequency_cm-1": 51, "symmetry": "Bu (⊥ b)", "relative_intensity": 0, "raman_active": false, "kinetic_energy": "C 28%, N 25%, Cs 18%", "motion": "shifts C₃H₃O₃N₂S groups"}, {"frequency_cm-1": 54, "symmetry": "Bg", "relative_intensity": null, "raman_active": true, "kinetic_energy": "Cs 85%"}, {"frequency_cm-1": 55, "symmetry": "Ag", "relative_intensity": null, "raman_active": true, "kinetic_energy": "Cs 83%"}, {"frequency_cm-1": 60, "symmetry": "Au (∥ b)", "relative_intensity": 0, "raman_active": false, "kinetic_energy": "Cs 74%"}, {"frequency_cm-1": 65, "symmetry": "Bg", "relative_intensity": null, "raman_active": true, "kinetic_energy": "Cs 69%"}, {"frequency_cm-1": 65, "symmetry": "Bu (⊥ b)", "relative_intensity": 0, "raman_active": false, "kinetic_energy": "Cs 66%"}, {"frequency_cm-1": 66, "symmetry": "Au (∥ b)", "relative_intensity": 0, "raman_active": false, "kinetic_energy": "Cs 53%, C 19%"}, {"frequency_cm-1": 68, "symmetry": "Ag", "relative_intensity": null, "raman_active": true, "kinetic_energy": "O 29%, Cs 28%, N 17%"}, {"frequency_cm-1": 71, "symmetry": "Bu (⊥ b)", "relative_intensity": 1, "raman_active": false, "kinetic_energy": "Cs 53%, O 21%"}, {"frequency_cm-1": 79, "symmetry": "Bg", "relative_intensity": null, "raman_active": true, "kinetic_energy": "Cs 48%, O 19%"}, {"frequency_cm-1": 79, "symmetry": "Au (∥ b)", "relative_intensity": 0, "raman_active": false, "kinetic_energy": "Cs 31%, C 24%, N 22%"}, {"frequency_cm-1": 86, "symmetry": "Ag", "relative_intensity": null, "raman_active": true, "kinetic_energy": "Cs 37%, N 21%, C 18%", "motion": "shifts C₃H₃O₃N₂S groups"}, {"frequency_cm-1": 91, "symmetry": "Bg", "relative_intensity": null, "raman_active": true, "kinetic_energy": "O 54%, C 18%", "motion": "bends C₃H₃O₃N₂S groups"}, {"frequency_cm-1": 92, "symmetry": "Au (∥ b)", "relative_intensity": 0, "raman_active": false, "kinetic_energy": "O 31%, C 25%, N 19%", "motion": "shifts C₃H₃O₃N₂S groups"}, {"frequency_cm-1": 95, "symmetry": "Bu (⊥ b)", "relative_intensity": 3, "raman_active": false, "kinetic_energy": "Cs 48%, O 20%"}, {"frequency_cm-1": 96, "symmetry": "Ag", "relative_intensity": null, "raman_active": true, "kinetic_energy": "O 58%, S 16%"}, {"frequency_cm-1": 96, "symmetry": "Bg", "relative_intensity": null, "raman_active": true, "kinetic_energy": "N 34%, C 20%, O 20%", "motion": "turns C₃H₃O₃N₂S groups"}, {"frequency_cm-1": 102, "symmetry": "Au (∥ b)", "relative_intensity": 0, "raman_active": false, "kinetic_energy": "O 34%, N 22%, S 17%", "motion": "turns C₃H₃O₃N₂S groups"}, {"frequency_cm-1": 104, "symmetry": "Bg", "relative_intensity": null, "raman_active": true, "kinetic_energy": "O 38%, S 21%, Cs 18%", "motion": "shifts C₃H₃O₃N₂S groups"}, {"frequency_cm-1": 105, "symmetry": "Bu (⊥ b)", "relative_intensity": 0, "raman_active": false, "kinetic_energy": "O 67%", "motion": "turns C₃H₃O₃N₂S groups"}, {"frequency_cm-1": 106, "symmetry": "Au (∥ b)", "relative_intensity": 0, "raman_active": false, "kinetic_energy": "O 55%, N 23%, C 17%"}, {"frequency_cm-1": 109, "symmetry": "Au (∥ b)", "relative_intensity": 0, "raman_active": false, "kinetic_energy": "N 31%, C 28%, O 25%"}, {"frequency_cm-1": 114, "symmetry": "Ag", "relative_intensity": null, "raman_active": true, "kinetic_energy": "O 40%, N 30%, C 19%", "motion": "turns C₃H₃O₃N₂S groups"}, {"frequency_cm-1": 114, "symmetry": "Bu (⊥ b)", "relative_intensity": 0, "raman_active": false, "kinetic_energy": "O 42%, N 21%", "motion": "turns C₃H₃O₃N₂S groups"}, {"frequency_cm-1": 116, "symmetry": "Ag", "relative_intensity": null, "raman_active": true, "kinetic_energy": "N 51%, C 21%, O 20%", "motion": "turns C₃H₃O₃N₂S groups"}, {"frequency_cm-1": 119, "symmetry": "Bg", "relative_intensity": null, "raman_active": true, "kinetic_energy": "O 60%, C 19%", "motion": "turns C₃H₃O₃N₂S groups"}, {"frequency_cm-1": 129, "symmetry": "Ag", "relative_intensity": null, "raman_active": true, "kinetic_energy": "O 51%, S 19%, C 18%"}, {"frequency_cm-1": 129, "symmetry": "Bg", "relative_intensity": null, "raman_active": true, "kinetic_energy": "N 65%, C 24%"}, {"frequency_cm-1": 135, "symmetry": "Bu (⊥ b)", "relative_intensity": 2, "raman_active": false, "kinetic_energy": "O 46%, N 27%, S 16%", "motion": "turns C₃H₃O₃N₂S groups"}, {"frequency_cm-1": 143, "symmetry": "Bg", "relative_intensity": null, "raman_active": true, "kinetic_energy": "O 27%, N 27%, C 23%"}, {"frequency_cm-1": 144, "symmetry": "Au (∥ b)", "relative_intensity": 0, "raman_active": false, "kinetic_energy": "O 47%, C 22%, S 21%", "motion": "shifts C₃H₃O₃N₂S groups"}, {"frequency_cm-1": 155, "symmetry": "Ag", "relative_intensity": null, "raman_active": true, "kinetic_energy": "C 49%, N 25%", "motion": "bends C₃H₃O₃N₂S groups"}, {"frequency_cm-1": 156, "symmetry": "Bu (⊥ b)", "relative_intensity": 1, "raman_active": false, "kinetic_energy": "C 53%, N 23%", "motion": "bends C₃H₃O₃N₂S groups"}, {"frequency_cm-1": 169, "symmetry": "Bg", "relative_intensity": null, "raman_active": true, "kinetic_energy": "O 64%, C 31%", "motion": "bends C₃H₃O₃N₂S groups"}, {"frequency_cm-1": 179, "symmetry": "Ag", "relative_intensity": null, "raman_active": true, "kinetic_energy": "O 49%, C 24%, N 18%", "motion": "bends C₃H₃O₃N₂S groups"}, {"frequency_cm-1": 180, "symmetry": "Bu (⊥ b)", "relative_intensity": 0, "raman_active": false, "kinetic_energy": "O 49%, C 24%, N 20%", "motion": "bends C₃H₃O₃N₂S groups"}, {"frequency_cm-1": 181, "symmetry": "Au (∥ b)", "relative_intensity": 0, "raman_active": false, "kinetic_energy": "O 56%, C 18%, N 18%", "motion": "bends C₃H₃O₃N₂S groups"}, {"frequency_cm-1": 183, "symmetry": "Bu (⊥ b)", "relative_intensity": 0, "raman_active": false, "kinetic_energy": "O 59%, C 24%", "motion": "bends C₃H₃O₃N₂S groups"}, {"frequency_cm-1": 186, "symmetry": "Bg", "relative_intensity": null, "raman_active": true, "kinetic_energy": "O 48%, N 22%, C 22%", "motion": "bends C₃H₃O₃N₂S groups"}, {"frequency_cm-1": 194, "symmetry": "Ag", "relative_intensity": null, "raman_active": true, "kinetic_energy": "O 52%, C 22%, N 19%", "motion": "bends C₃H₃O₃N₂S groups"}, {"frequency_cm-1": 201, "symmetry": "Au (∥ b)", "relative_intensity": 1, "raman_active": false, "kinetic_energy": "O 53%, N 25%, C 17%", "motion": "bends C₃H₃O₃N₂S groups"}, {"frequency_cm-1": 345, "symmetry": "Au (∥ b)", "relative_intensity": 0, "raman_active": false, "kinetic_energy": "O 40%, N 27%, C 23%", "motion": "bends C₃H₃O₃N₂S groups"}, {"frequency_cm-1": 349, "symmetry": "Ag", "relative_intensity": null, "raman_active": true, "kinetic_energy": "O 39%, N 27%, C 23%", "motion": "bends C₃H₃O₃N₂S groups"}, {"frequency_cm-1": 355, "symmetry": "Bg", "relative_intensity": null, "raman_active": true, "kinetic_energy": "O 40%, N 25%, C 24%", "motion": "bends C₃H₃O₃N₂S groups"}, {"frequency_cm-1": 355, "symmetry": "Bu (⊥ b)", "relative_intensity": 2, "raman_active": false, "kinetic_energy": "O 39%, N 25%, C 24%", "motion": "bends C₃H₃O₃N₂S groups"}, {"frequency_cm-1": 377, "symmetry": "Ag", "relative_intensity": null, "raman_active": true, "kinetic_energy": "O 56%, C 32%", "motion": "bends C₃H₃O₃N₂S groups"}, {"frequency_cm-1": 377, "symmetry": "Au (∥ b)", "relative_intensity": 0, "raman_active": false, "kinetic_energy": "O 58%, C 31%", "motion": "bends C₃H₃O₃N₂S groups"}, {"frequency_cm-1": 379, "symmetry": "Bg", "relative_intensity": null, "raman_active": true, "kinetic_energy": "O 56%, C 32%", "motion": "bends C₃H₃O₃N₂S groups"}, {"frequency_cm-1": 381, "symmetry": "Bu (⊥ b)", "relative_intensity": 0, "raman_active": false, "kinetic_energy": "O 55%, C 32%", "motion": "bends C₃H₃O₃N₂S groups"}, {"frequency_cm-1": 385, "symmetry": "Ag", "relative_intensity": null, "raman_active": true, "kinetic_energy": "O 53%, C 37%", "motion": "bends C₃H₃O₃N₂S groups"}, {"frequency_cm-1": 390, "symmetry": "Bu (⊥ b)", "relative_intensity": 0, "raman_active": false, "kinetic_energy": "O 51%, C 33%", "motion": "bends C₃H₃O₃N₂S groups"}, {"frequency_cm-1": 391, "symmetry": "Au (∥ b)", "relative_intensity": 0, "raman_active": false, "kinetic_energy": "O 52%, C 37%", "motion": "bends C₃H₃O₃N₂S groups"}, {"frequency_cm-1": 392, "symmetry": "Bg", "relative_intensity": null, "raman_active": true, "kinetic_energy": "O 51%, C 36%", "motion": "bends C₃H₃O₃N₂S groups"}, {"frequency_cm-1": 538, "symmetry": "Bg", "relative_intensity": null, "raman_active": true, "kinetic_energy": "O 70%, S 21%", "motion": "bends C₃H₃O₃N₂S groups"}, {"frequency_cm-1": 538, "symmetry": "Ag", "relative_intensity": null, "raman_active": true, "kinetic_energy": "O 68%, S 21%", "motion": "bends C₃H₃O₃N₂S groups"}, {"frequency_cm-1": 541, "symmetry": "Bu (⊥ b)", "relative_intensity": 0, "raman_active": false, "kinetic_energy": "O 69%, S 20%", "motion": "bends C₃H₃O₃N₂S groups"}, {"frequency_cm-1": 543, "symmetry": "Au (∥ b)", "relative_intensity": 2, "raman_active": false, "kinetic_energy": "O 68%, S 21%", "motion": "bends C₃H₃O₃N₂S groups"}, {"frequency_cm-1": 546, "symmetry": "Bu (⊥ b)", "relative_intensity": 3, "raman_active": false, "kinetic_energy": "O 71%, S 21%", "motion": "bends C₃H₃O₃N₂S groups"}, {"frequency_cm-1": 546, "symmetry": "Ag", "relative_intensity": null, "raman_active": true, "kinetic_energy": "O 70%, S 22%", "motion": "bends C₃H₃O₃N₂S groups"}, {"frequency_cm-1": 550, "symmetry": "Au (∥ b)", "relative_intensity": 0, "raman_active": false, "kinetic_energy": "O 72%, S 19%", "motion": "bends C₃H₃O₃N₂S groups"}, {"frequency_cm-1": 550, "symmetry": "Bg", "relative_intensity": null, "raman_active": true, "kinetic_energy": "O 71%, S 19%", "motion": "bends C₃H₃O₃N₂S groups"}, {"frequency_cm-1": 643, "symmetry": "Bu (⊥ b)", "relative_intensity": 24, "raman_active": false, "kinetic_energy": "S 49%, O 38%", "motion": "bends C₃H₃O₃N₂S groups"}, {"frequency_cm-1": 649, "symmetry": "Bu (⊥ b)", "relative_intensity": 5, "raman_active": false, "kinetic_energy": "C 39%, N 38%, H 16%", "motion": "bends C₃H₃O₃N₂S groups"}, {"frequency_cm-1": 650, "symmetry": "Au (∥ b)", "relative_intensity": 0, "raman_active": false, "kinetic_energy": "N 37%, C 20%, S 18%", "motion": "bends C₃H₃O₃N₂S groups"}, {"frequency_cm-1": 650, "symmetry": "Au (∥ b)", "relative_intensity": 4, "raman_active": false, "kinetic_energy": "S 35%, O 27%, N 20%", "motion": "bends C₃H₃O₃N₂S groups"}, {"frequency_cm-1": 651, "symmetry": "Ag", "relative_intensity": null, "raman_active": true, "kinetic_energy": "N 41%, C 31%, H 15%", "motion": "bends C₃H₃O₃N₂S groups"}, {"frequency_cm-1": 654, "symmetry": "Bg", "relative_intensity": null, "raman_active": true, "kinetic_energy": "S 52%, O 42%", "motion": "bends C₃H₃O₃N₂S groups"}, {"frequency_cm-1": 656, "symmetry": "Bg", "relative_intensity": null, "raman_active": true, "kinetic_energy": "N 56%, C 30%", "motion": "bends C₃H₃O₃N₂S groups"}, {"frequency_cm-1": 663, "symmetry": "Ag", "relative_intensity": null, "raman_active": true, "kinetic_energy": "S 44%, O 37%", "motion": "bends C₃H₃O₃N₂S groups"}, {"frequency_cm-1": 674, "symmetry": "Bu (⊥ b)", "relative_intensity": 2, "raman_active": false, "kinetic_energy": "C 44%, N 40%", "motion": "bends C₃H₃O₃N₂S groups"}, {"frequency_cm-1": 678, "symmetry": "Ag", "relative_intensity": null, "raman_active": true, "kinetic_energy": "C 53%, N 29%", "motion": "bends C₃H₃O₃N₂S groups"}, {"frequency_cm-1": 679, "symmetry": "Au (∥ b)", "relative_intensity": 2, "raman_active": false, "kinetic_energy": "C 56%, N 25%, H 15%", "motion": "bends C₃H₃O₃N₂S groups"}, {"frequency_cm-1": 683, "symmetry": "Bg", "relative_intensity": null, "raman_active": true, "kinetic_energy": "C 61%, N 20%, H 15%", "motion": "bends C₃H₃O₃N₂S groups"}, {"frequency_cm-1": 797, "symmetry": "Au (∥ b)", "relative_intensity": 0, "raman_active": false, "kinetic_energy": "H 79%, C 15%", "motion": "bends C₃H₃O₃N₂S groups"}, {"frequency_cm-1": 799, "symmetry": "Ag", "relative_intensity": null, "raman_active": true, "kinetic_energy": "H 82%", "motion": "bends C₃H₃O₃N₂S groups"}, {"frequency_cm-1": 803, "symmetry": "Bu (⊥ b)", "relative_intensity": 28, "raman_active": false, "kinetic_energy": "H 84%", "motion": "bends C₃H₃O₃N₂S groups"}, {"frequency_cm-1": 810, "symmetry": "Bg", "relative_intensity": null, "raman_active": true, "kinetic_energy": "H 84%", "motion": "bends C₃H₃O₃N₂S groups"}, {"frequency_cm-1": 858, "symmetry": "Bg", "relative_intensity": null, "raman_active": true, "kinetic_energy": "H 75%, C 22%", "motion": "bends C₃H₃O₃N₂S groups"}, {"frequency_cm-1": 862, "symmetry": "Ag", "relative_intensity": null, "raman_active": true, "kinetic_energy": "H 74%, C 22%", "motion": "bends C₃H₃O₃N₂S groups"}, {"frequency_cm-1": 862, "symmetry": "Bu (⊥ b)", "relative_intensity": 1, "raman_active": false, "kinetic_energy": "H 72%, C 25%", "motion": "bends C₃H₃O₃N₂S groups"}, {"frequency_cm-1": 866, "symmetry": "Au (∥ b)", "relative_intensity": 0, "raman_active": false, "kinetic_energy": "H 79%, C 16%", "motion": "bends C₃H₃O₃N₂S groups"}, {"frequency_cm-1": 876, "symmetry": "Bu (⊥ b)", "relative_intensity": 3, "raman_active": false, "kinetic_energy": "H 79%, C 20%", "motion": "bends C₃H₃O₃N₂S groups"}, {"frequency_cm-1": 878, "symmetry": "Au (∥ b)", "relative_intensity": 4, "raman_active": false, "kinetic_energy": "H 75%, C 23%", "motion": "bends C₃H₃O₃N₂S groups"}, {"frequency_cm-1": 888, "symmetry": "Ag", "relative_intensity": null, "raman_active": true, "kinetic_energy": "H 79%, C 20%", "motion": "bends C₃H₃O₃N₂S groups"}, {"frequency_cm-1": 894, "symmetry": "Bg", "relative_intensity": null, "raman_active": true, "kinetic_energy": "H 79%, C 18%", "motion": "bends C₃H₃O₃N₂S groups"}, {"frequency_cm-1": 955, "symmetry": "Ag", "relative_intensity": null, "raman_active": true, "kinetic_energy": "N 60%, C 26%", "motion": "bends C₃H₃O₃N₂S groups"}, {"frequency_cm-1": 956, "symmetry": "Bu (⊥ b)", "relative_intensity": 2, "raman_active": false, "kinetic_energy": "N 62%, C 25%", "motion": "bends C₃H₃O₃N₂S groups"}, {"frequency_cm-1": 957, "symmetry": "Au (∥ b)", "relative_intensity": 1, "raman_active": false, "kinetic_energy": "N 60%, C 25%", "motion": "bends C₃H₃O₃N₂S groups"}, {"frequency_cm-1": 957, "symmetry": "Bg", "relative_intensity": null, "raman_active": true, "kinetic_energy": "N 59%, C 25%, H 15%", "motion": "bends C₃H₃O₃N₂S groups"}, {"frequency_cm-1": 973, "symmetry": "Bg", "relative_intensity": null, "raman_active": true, "kinetic_energy": "C 62%, O 23%"}, {"frequency_cm-1": 976, "symmetry": "Ag", "relative_intensity": null, "raman_active": true, "kinetic_energy": "C 60%, O 22%"}, {"frequency_cm-1": 976, "symmetry": "Au (∥ b)", "relative_intensity": 0, "raman_active": false, "kinetic_energy": "C 62%, O 24%"}, {"frequency_cm-1": 977, "symmetry": "Bu (⊥ b)", "relative_intensity": 6, "raman_active": false, "kinetic_energy": "C 64%, O 21%"}, {"frequency_cm-1": 1038, "symmetry": "Bu (⊥ b)", "relative_intensity": 2, "raman_active": false, "kinetic_energy": "O 42%, H 28%, N 17%"}, {"frequency_cm-1": 1038, "symmetry": "Au (∥ b)", "relative_intensity": 7, "raman_active": false, "kinetic_energy": "O 48%, H 21%", "motion": "stretches S–O symmetrically"}, {"frequency_cm-1": 1043, "symmetry": "Ag", "relative_intensity": null, "raman_active": true, "kinetic_energy": "O 41%, H 29%, N 16%"}, {"frequency_cm-1": 1045, "symmetry": "Bg", "relative_intensity": null, "raman_active": true, "kinetic_energy": "O 40%, H 26%, N 18%"}, {"frequency_cm-1": 1062, "symmetry": "Ag", "relative_intensity": null, "raman_active": true, "kinetic_energy": "N 26%, H 24%, O 21%"}, {"frequency_cm-1": 1064, "symmetry": "Bu (⊥ b)", "relative_intensity": 19, "raman_active": false, "kinetic_energy": "N 26%, H 26%, O 23%"}, {"frequency_cm-1": 1064, "symmetry": "Au (∥ b)", "relative_intensity": 4, "raman_active": false, "kinetic_energy": "N 34%, H 31%, C 17%"}, {"frequency_cm-1": 1069, "symmetry": "Bg", "relative_intensity": null, "raman_active": true, "kinetic_energy": "N 25%, H 25%, O 22%"}, {"frequency_cm-1": 1161, "symmetry": "Au (∥ b)", "relative_intensity": 10, "raman_active": false, "kinetic_energy": "H 53%, C 18%, N 16%", "motion": "bends C₃H₃O₃N₂S groups"}, {"frequency_cm-1": 1162, "symmetry": "Bg", "relative_intensity": null, "raman_active": true, "kinetic_energy": "H 44%, O 17%"}, {"frequency_cm-1": 1164, "symmetry": "Ag", "relative_intensity": null, "raman_active": true, "kinetic_energy": "O 44%, S 32%", "motion": "stretches S–O antisymmetrically"}, {"frequency_cm-1": 1171, "symmetry": "Bu (⊥ b)", "relative_intensity": 34, "raman_active": false, "kinetic_energy": "O 56%, S 42%", "motion": "stretches S–O antisymmetrically"}, {"frequency_cm-1": 1174, "symmetry": "Bu (⊥ b)", "relative_intensity": 2, "raman_active": false, "kinetic_energy": "H 60%, C 23%, N 16%", "motion": "bends C₃H₃O₃N₂S groups"}, {"frequency_cm-1": 1175, "symmetry": "Bg", "relative_intensity": null, "raman_active": true, "kinetic_energy": "O 36%, S 28%, H 16%", "motion": "stretches S–O antisymmetrically"}, {"frequency_cm-1": 1179, "symmetry": "Au (∥ b)", "relative_intensity": 39, "raman_active": false, "kinetic_energy": "O 49%, S 38%", "motion": "stretches S–O antisymmetrically"}, {"frequency_cm-1": 1180, "symmetry": "Ag", "relative_intensity": null, "raman_active": true, "kinetic_energy": "H 54%, C 23%", "motion": "bends C₃H₃O₃N₂S groups"}, {"frequency_cm-1": 1203, "symmetry": "Bu (⊥ b)", "relative_intensity": 2, "raman_active": false, "kinetic_energy": "N 40%, H 36%, C 22%"}, {"frequency_cm-1": 1206, "symmetry": "Au (∥ b)", "relative_intensity": 1, "raman_active": false, "kinetic_energy": "H 38%, N 34%, C 25%"}, {"frequency_cm-1": 1207, "symmetry": "Ag", "relative_intensity": null, "raman_active": true, "kinetic_energy": "N 33%, H 32%, C 19%"}, {"frequency_cm-1": 1208, "symmetry": "Bg", "relative_intensity": null, "raman_active": true, "kinetic_energy": "H 38%, N 31%, C 24%"}, {"frequency_cm-1": 1221, "symmetry": "Bu (⊥ b)", "relative_intensity": 45, "raman_active": false, "kinetic_energy": "O 56%, S 43%", "motion": "stretches S–O antisymmetrically"}, {"frequency_cm-1": 1223, "symmetry": "Ag", "relative_intensity": null, "raman_active": true, "kinetic_energy": "O 54%, S 43%", "motion": "stretches S–O antisymmetrically"}, {"frequency_cm-1": 1237, "symmetry": "Bg", "relative_intensity": null, "raman_active": true, "kinetic_energy": "O 55%, S 43%", "motion": "stretches S–O antisymmetrically"}, {"frequency_cm-1": 1247, "symmetry": "Au (∥ b)", "relative_intensity": 6, "raman_active": false, "kinetic_energy": "O 55%, S 43%", "motion": "stretches S–O antisymmetrically"}, {"frequency_cm-1": 1313, "symmetry": "Au (∥ b)", "relative_intensity": 0, "raman_active": false, "kinetic_energy": "C 48%, H 26%, N 24%"}, {"frequency_cm-1": 1315, "symmetry": "Bu (⊥ b)", "relative_intensity": 2, "raman_active": false, "kinetic_energy": "C 49%, H 25%, N 24%"}, {"frequency_cm-1": 1315, "symmetry": "Ag", "relative_intensity": null, "raman_active": true, "kinetic_energy": "C 49%, H 26%, N 24%"}, {"frequency_cm-1": 1315, "symmetry": "Bg", "relative_intensity": null, "raman_active": true, "kinetic_energy": "C 49%, H 27%, N 23%"}, {"frequency_cm-1": 1355, "symmetry": "Bg", "relative_intensity": null, "raman_active": true, "kinetic_energy": "C 56%, N 30%"}, {"frequency_cm-1": 1357, "symmetry": "Bu (⊥ b)", "relative_intensity": 0, "raman_active": false, "kinetic_energy": "C 57%, N 27%, H 15%"}, {"frequency_cm-1": 1358, "symmetry": "Au (∥ b)", "relative_intensity": 0, "raman_active": false, "kinetic_energy": "C 54%, N 30%, H 15%"}, {"frequency_cm-1": 1358, "symmetry": "Ag", "relative_intensity": null, "raman_active": true, "kinetic_energy": "C 59%, N 26%"}, {"frequency_cm-1": 1401, "symmetry": "Au (∥ b)", "relative_intensity": 1, "raman_active": false, "kinetic_energy": "C 75%", "motion": "stretches C–C antisymmetrically"}, {"frequency_cm-1": 1401, "symmetry": "Bu (⊥ b)", "relative_intensity": 3, "raman_active": false, "kinetic_energy": "C 73%", "motion": "stretches C–C antisymmetrically"}, {"frequency_cm-1": 1402, "symmetry": "Bg", "relative_intensity": null, "raman_active": true, "kinetic_energy": "C 74%", "motion": "stretches C–C antisymmetrically"}, {"frequency_cm-1": 1403, "symmetry": "Ag", "relative_intensity": null, "raman_active": true, "kinetic_energy": "C 71%, H 15%"}, {"frequency_cm-1": 1512, "symmetry": "Bu (⊥ b)", "relative_intensity": 3, "raman_active": false, "kinetic_energy": "C 59%, H 26%, N 16%"}, {"frequency_cm-1": 1512, "symmetry": "Bg", "relative_intensity": null, "raman_active": true, "kinetic_energy": "C 57%, H 27%, N 16%"}, {"frequency_cm-1": 1513, "symmetry": "Ag", "relative_intensity": null, "raman_active": true, "kinetic_energy": "C 59%, H 25%, N 15%"}, {"frequency_cm-1": 1515, "symmetry": "Au (∥ b)", "relative_intensity": 0, "raman_active": false, "kinetic_energy": "C 58%, H 27%, N 15%"}, {"frequency_cm-1": 1572, "symmetry": "Ag", "relative_intensity": null, "raman_active": true, "kinetic_energy": "H 52%, C 28%, N 20%"}, {"frequency_cm-1": 1574, "symmetry": "Au (∥ b)", "relative_intensity": 1, "raman_active": false, "kinetic_energy": "H 51%, C 30%, N 19%"}, {"frequency_cm-1": 1576, "symmetry": "Bu (⊥ b)", "relative_intensity": 1, "raman_active": false, "kinetic_energy": "H 52%, C 29%, N 19%"}, {"frequency_cm-1": 1578, "symmetry": "Bg", "relative_intensity": null, "raman_active": true, "kinetic_energy": "H 51%, C 30%, N 19%"}, {"frequency_cm-1": 3255, "symmetry": "Ag", "relative_intensity": null, "raman_active": true, "kinetic_energy": "H 91%", "motion": "stretches C–H"}, {"frequency_cm-1": 3255, "symmetry": "Au (∥ b)", "relative_intensity": 0, "raman_active": false, "kinetic_energy": "H 91%", "motion": "stretches C–H"}, {"frequency_cm-1": 3255, "symmetry": "Bg", "relative_intensity": null, "raman_active": true, "kinetic_energy": "H 91%", "motion": "stretches C–H"}, {"frequency_cm-1": 3255, "symmetry": "Bu (⊥ b)", "relative_intensity": 4, "raman_active": false, "kinetic_energy": "H 91%", "motion": "stretches C–H"}, {"frequency_cm-1": 3264, "symmetry": "Bu (⊥ b)", "relative_intensity": 0, "raman_active": false, "kinetic_energy": "H 91%", "motion": "stretches C–H"}, {"frequency_cm-1": 3264, "symmetry": "Au (∥ b)", "relative_intensity": 0, "raman_active": false, "kinetic_energy": "H 91%", "motion": "stretches C–H"}, {"frequency_cm-1": 3268, "symmetry": "Ag", "relative_intensity": null, "raman_active": true, "kinetic_energy": "H 91%", "motion": "stretches C–H"}, {"frequency_cm-1": 3268, "symmetry": "Bg", "relative_intensity": null, "raman_active": true, "kinetic_energy": "H 91%", "motion": "stretches C–H"}, {"frequency_cm-1": 3301, "symmetry": "Au (∥ b)", "relative_intensity": 56, "raman_active": false, "kinetic_energy": "H 92%", "motion": "stretches N–H"}, {"frequency_cm-1": 3305, "symmetry": "Ag", "relative_intensity": null, "raman_active": true, "kinetic_energy": "H 91%", "motion": "stretches N–H"}, {"frequency_cm-1": 3312, "symmetry": "Bu (⊥ b)", "relative_intensity": 100, "raman_active": false, "kinetic_energy": "H 92%", "motion": "stretches N–H"}, {"frequency_cm-1": 3316, "symmetry": "Bg", "relative_intensity": null, "raman_active": true, "kinetic_energy": "H 92%", "motion": "stretches N–H"}]}, "ground_state": {"method": "r²SCAN+rVV10", "program": "dft", "energy_above_hull_meV_per_atom": 215, "magnetic_order": "none"}, "notes_on_the_results": {"notes": ["The Born charges, as means over directions and each element's atoms, are 1.43 for Cs, −0.08 for C, −1.47 for O, −0.49 for N, 0.33 for H and 3.23 for S. A line's dipole needn't follow from the mean Born charges, since their principal values run from −0.71 to 0.59 for C, from −2.52 to −0.94 for O, from −1.25 to 0.01 for N and from 0.06 to 1.32 for H."]}, "run_times": {"this_property": ["r²SCAN+rVV10 finite-difference Γ-point phonons with their ground state (52 atoms, 3×3×3 k-mesh): 17 min on 16 vCPUs (Intel Xeon).", "r²SCAN DFPT permittivity and Born charges with their ground state (52 atoms, 3×3×3 k-mesh, further k-points of its own for the field's response): 49 s on 16 vCPUs (Intel Xeon).", "Together these used 4.8 vCPU-hours."]}}